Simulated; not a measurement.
{"formula": "Hf2ZrV9", "space_group": "R-3m", "property": "orbital make-up of the electronic states", "method": {"name": "r²SCAN, with Löwdin's projections of the states", "program": "our DFT code", "known_error": "In our tests on 61 crystals, our DFT code and VASP agreed within 0.05 eV on a centre and 1 point on a share nine times in ten, but another choice of orbitals often changes a share by 10 to 60% of itself, and typically moves a centre by 0.1 eV, or by 0.3 for an early metal's d and 0.7 for a metal's p."}, "notes": ["Our DFT code projects the states on free atoms' orbitals, made orthogonal by Löwdin's method, and our own script averages over energy, so counts and shares are approximate.", "A shell's centre is the mean energy of the middle 80% of its filled states, over all its element's atoms, and its marks are the means around their 10% and 90% points. Its count includes its share of the bonds, so a formally empty shell has one too.", "Energies are from the Fermi level, and states are counted down to −17 eV. A shell may have gaps between its marks, so its centre is a mean and needn't be a level. Weight in a distant band can pull a mark far out, and the centre too.", "Densities of states are of both spins, and are converged to about 5%, except beside narrow peaks and in dips. Those at the Fermi level are averaged over about 0.1 eV, so beside a steep edge they take in its tail.", "The rest of the states lies in shells that aren't named, such as most elements' outer s, or in no orbital, as between the atoms. Most metals' empty p shells aren't projected on, so their neighbours' counts and shares take in part of that weight.", "These states are calculated without spin–orbit coupling, which would split Hf 5d.", "The remaining notes are on the crystal's structure and ground state.", "r²SCAN can give a metal moments that are too large, or that the real one lacks, and can choose the wrong order."], "caution": "The crystal's structure or ground state is in some doubt; see the notes after the results.", "values": {"filled_shells": {"Hf 5d": {"electrons_per_atom": 3.1, "centre_eV": -1.28, "lower_mark_eV": -3.1, "upper_mark_eV": -0.2}, "Zr 4d": {"electrons_per_atom": 3.0, "centre_eV": -1.44, "lower_mark_eV": -3.0, "upper_mark_eV": -0.2}, "V 3d": {"electrons_per_atom": 4.0, "centre_eV": -1.32, "lower_mark_eV": -2.8, "upper_mark_eV": -0.3}}, "states_at_the_fermi_level_per_eV_per_atom": 1.13, "mean_states_per_eV_per_atom_in_ranges_from_the_fermi_level": {"−1.5 to 0 eV": 1.68, "−0.3 to 0 eV": 1.47, "0 to 0.3 eV": 1.0, "0 to 1.5 eV": 0.91}, "shares_at_the_fermi_level_percent": {"V 3d": 64, "Hf 5d": 16, "Zr 4d": 8, "the rest": 12}, "states_at_the_fermi_level_per_eV_per_atom_of_its_element": {"Hf 5d": 1.07, "Zr 4d": 1.12, "V 3d": 0.97}}, "structure": {"cell": {"a": 5.336, "c": 23.601}, "sites": [["Hf", "6c", 0, 0, 0.145], ["Zr", "3a", 0, 0, 0], ["V", "3b", 0, 0, 0.5], ["V", "6c", 0, 0, 0.3331], ["V", "18h", 0.165, 0.835, 0.2516]], "relaxed_in": "r²SCAN", "starting_structure": "a calculated one from the Alexandria database"}, "ground_state": {"method": "r²SCAN", "program": "our DFT code", "energy_above_hull_meV_per_atom": 83, "magnetic_order": "ferrimagnetic", "kind_of_order_is_decided_in_this_method": false}, "notes_on_the_results": {"notes": ["Within 1.5 eV of the Fermi level the density of states, per eV and atom and averaged over about 0.1 eV, is highest (2.00) at −0.55 eV. It stays above half of that from −1.88 to +0.13 eV, which reaches beyond those 1.5 eV. Within 1.5 eV of the Fermi level it is lowest (0.63) at +0.80 eV.", "The remaining notes are on the crystal's structure and ground state.", "The magnetic order is undecided, since the lowest states are too close to rank with confidence.", "In its magnetic order, a distortion strains the crystal by up to 0.8% and shifts atoms by up to 0.02 Å, which is averaged out in the structure that is given."]}, "run_times": {"this_property": ["Our DFT code, r²SCAN single point with density of states (12 atoms, 8×8×8 k-mesh, 15×15×15 k-mesh for the density of states, spin-polarised): 4.7 min on 16 vCPUs (Intel Xeon)."]}}